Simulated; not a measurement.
{"formula": "MgHfCu2", "space_group": "P4/mmm", "property": "magnetic moments under pressure", "method": {"name": "r²SCAN, from cells of slightly less and more volume with the shape and atoms relaxed, at 0 K", "program": "dft", "known_error": "In our tests of r²SCAN on three strongly magnetic metals, the net moment's fall with pressure was within 12% of the measured one in two of them, but three times too small in YFe₂, and in 29 crystals whose d ln m/d ln V was 1 or more, another meta-GGA found no magnetic order in half, and typically differed by a factor of two in the rest."}, "notes": ["The values leave out spin–orbit coupling."], "caution": "The crystal's structure or ground state is in some doubt; see the notes after the results.", "structure": {"cell": {"a": 3.174, "c": 6.444}, "sites": [["Mg", "1a", 0, 0, 0], ["Hf", "1b", 0, 0, 0.5], ["Cu", "2h", 0.5, 0.5, 0.2568]], "relaxed_in": "r²SCAN", "starting_structure": "a calculated one from the Open Quantum Materials Database"}, "values": {"log_moment_slope_with_log_volume": -0.68, "hydrostatic_bulk_modulus_GPa": 90.0}, "ground_state": {"method": "r²SCAN", "program": "dft", "energy_above_hull_meV_per_atom": 65, "magnetic_order": "ferromagnetic", "kind_of_order_is_decided_in_this_method": false}, "notes_on_the_results": {"notes": ["With 2% less and more volume (steps of 0.02 in ln V), and the shape and atoms relaxed, in the same magnetic order, the pressure changes by +1.88 and −1.72 GPa, which is a bulk modulus of 90.0 GPa. Each 1% of volume changes a by 0.38% and c by 0.24%.", "The integral of the spin density's size, which is 0.09 μB per atom, changes by +1.23% when squeezed and by −1.48% when stretched, so d ln m/d ln V is −0.68. The net moment changes by +0.005 and −0.006 μB per formula unit.", "The remaining notes are on the crystal's structure and ground state.", "Another structure of this formula, one built by analogy with a form of HfCu₂Zn, in space group Fm-3m, lies 57 meV per atom below the crystal.", "The magnetic order is undecided, since a rougher run with opposed spins, which are slight within the atomic spheres, ended near or below parallel spins and wasn't followed up. DFT often gives a metal weak moments that the real one lacks, so this one's may not be real."]}, "run_times": {"this_property": ["r²SCAN relaxation in a fixed cell, 7 runs (4 atoms, 3,150 k-points, spin-polarised): from 19 s (1 step) to 30 s (3 steps) on 16 vCPUs (Intel Xeon), summing to 2.7 min."]}}